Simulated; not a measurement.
{"material": "amorphous SiO₂/largely crystalline HfO₂ with an oxide layer of 50% Mo and 50% Ti", "family": "dipole layers between amorphous silica and largely crystalline hafnia", "design": {"dopant": "Mo", "codopant": "Ti", "share": 50}, "added_cations_1e14_per_cm2": {"Mo": 3.63, "Ti": 3.63}, "method": "Learned potentials made this structure. NEP89 quenched the two films, and PET-MAD relaxed them, and then, with every mass set to 25 u, melted the middle of the stack at 5000 K, held it at 3200 K for 4.5 ps, cooled it to 1400 K in 9 ps and then to 100 K, and relaxed it. r²SCAN at 500 eV (PAW, Γ point, dipole correction) then relaxed it for up to 12 steps, towards 0.12 eV/Å. Atoms tagged 0 stayed where the potentials put them, and those tagged 2 moved as one body. The undoped stacks' and crystalline oxides' values were calculated beforehand in the DFT code, with the same PAW files. A threshold shift is the vacuum step of a blank, which is the same stack with a layer of HfO₂, less this stack's.", "check_against_measurements": "This method missed its check: for six elements, differences between mean shifts were 0.32 V off, where 0.25 was allowed and predicting no change gives 0.44. That supports a large change's direction, and not its size. The other quantities are unchecked. No measured shift was compared for Mo. Measured with Ti alone, in other stacks: about +0.25 V for 1 nm of its oxide (Maeng et al., Applied Physics Letters 96, 082905, 2010).", "limits": "There is no silicon channel, gate metal or fixed charge, and the layer was put at the interface by hand. The potentials have no explicit long-range electrostatics. PET-MAD's energies favour large dipoles more than r²SCAN's do, so it probably exaggerates differences between layers. The slab's free faces can set its gap. The melt's height is fixed by an assumed volume for each oxide, which the added thickness mostly repeats.", "note": "This is one small glass. Its step scatters from glass to glass by 0.6 to 1.2 V, depending on the layer, so only the mean of many is a prediction. A state's shares are as the DFT code divides it among the atoms, and another division would give other shares.", "zero_of_the_shifts": "The blank only adds HfO₂ to HfO₂, which should shift nothing, yet its vacuum step lies 0.26 ± 0.05 V from that of the stack with no layer, for an unknown cause. So the zero of these shifts is unsure by about that much, and those from the blank were mostly more negative than the measured ones.", "threshold_shift_of_all_cells_V": {"mean": -0.268, "standard_error": 0.067, "cells": 127, "mean_from_the_stack_with_no_layer": -0.002}, "r2SCAN": {"vacuum_step_hafnia_less_silica_eV": -0.792, "slab_gap_eV": 1.691, "highest_filled_state_shares": {"Si": 0.0, "O": 0.94, "Hf": 0.05, "Ti": 0.01, "Mo": 0.01}, "lowest_empty_state_shares": {"Si": 0.01, "O": 0.37, "Hf": 0.01, "Ti": 0.04, "Mo": 0.57}, "threshold_shift_V": -0.734, "largest_force_left_eV_per_angstrom": 1.087, "dopants": {"Mo": {"effective_coordination_number": 4.16, "oxygen_bond_angstrom": 1.801, "share_of_its_oxygens_on_Si": 0.06, "share_of_its_oxygens_on_Hf": 0.5}, "Ti": {"effective_coordination_number": 4.55, "oxygen_bond_angstrom": 1.86, "share_of_its_oxygens_on_Si": 0.22, "share_of_its_oxygens_on_Hf": 0.61}}, "Si_O_Si_bridges": 44, "oxygens_on_one_Si": 8, "O_O_bonds": 0}, "structure_from_the_learned_potentials": {"cell_angstrom": [10.5, 10.5, 30.0], "elements": "Si Si O O Si O Si O Si Si O O O O O O Si O O Si O O Si O O O O O Si O O O O Si O O Si Si O O Si O Si Si O O Si Si O O O O O O Si O O O O O O O Si O O Si O Si Si O O Si O O O Hf Hf O Hf Hf O Hf Hf O O O O O O Hf O O O O O O O O O Hf Hf O O O Hf Hf O O O Hf O O O O Hf O Hf O O Hf Hf O Hf Hf Hf Hf O O O O O Hf O Hf O O O O O Hf O O O Hf Ti O O O O Mo O O O O O O O O O O Mo O O Ti O Mo Ti Ti O O Mo O", "tags": "1010111100011110001000011011000000011001111000111010100111000110000100011122122211121221221112212221211211121222212111221211212111222211212111221111111111111111111111111111", "positions_angstrom": [[0.878, 4.176, 11.905], [3.743, 7.962, 6.227], [8.396, 9.282, 15.521], [6.683, 7.696, 8.122], [8.82, 5.639, 11.519], [1.173, 7.728, 9.597], [5.724, 9.591, 12.278], [2.707, 5.614, 9.256], [7.82, 4.75, 7.28], [2.595, 2.684, 7.557], [5.491, 1.182, 6.394], [10.048, 10.317, 12.928], [6.25, 2.178, 12.141], [4.631, 0.198, 12.809], [5.949, 9.935, 10.669], [7.615, 5.301, 8.799], [2.109, 6.927, 8.537], [10.08, 1.79, 8.393], [6.073, 6.69, 10.507], [6.416, 6.373, 9.007], [4.412, 10.348, 8.356], [3.906, 3.559, 7.876], [4.159, 0.345, 6.819], [6.998, 9.68, 13.312], [5.324, 8.026, 12.479], [9.396, 4.462, 7.117], [3.867, 2.923, 12.693], [4.274, 1.381, 10.558], [6.806, 7.455, 6.511], [1.114, 6.364, 7.405], [6.284, 1.548, 8.89], [2.072, 2.208, 8.993], [2.573, 7.153, 5.375], [4.028, 4.717, 8.997], [5.128, 5.672, 8.344], [0.408, 3.412, 10.543], [10.045, 7.923, 9.648], [6.64, 1.864, 7.325], [7.368, 5.939, 6.255], [2.34, 4.87, 11.933], [9.88, 0.05, 11.345], [10.223, 5.267, 12.337], [6.906, 8.995, 14.812], [9.496, 8.738, 6.583], [3.752, 9.564, 5.927], [1.523, 3.654, 6.883], [4.702, 1.669, 12.102], [0.621, 2.045, 9.638], [4.434, 4.163, 10.452], [0.493, 5.216, 5.187], [8.209, 4.193, 11.086], [6.892, 3.44, 7.048], [0.933, 3.024, 13.089], [9.544, 8.254, 8.144], [1.056, 6.641, 5.813], [9.311, 6.636, 10.332], [9.651, 9.148, 10.605], [0.658, 0.791, 10.659], [3.296, 7.754, 7.792], [2.926, 1.389, 6.666], [8.011, 1.134, 6.927], [8.652, 1.08, 11.025], [3.902, 4.39, 11.971], [10.473, 7.84, 5.63], [5.292, 7.533, 5.895], [9.605, 1.288, 6.899], [10.063, 10.273, 6.517], [5.244, 0.499, 9.605], [0.107, 3.94, 6.179], [7.954, 8.522, 6.04], [10.096, 2.412, 5.791], [6.022, 6.601, 12.111], [0.523, 2.28, 21.162], [3.032, 5.748, 20.542], [1.896, 4.118, 22.996], [8.616, 0.617, 24.378], [6.615, 5.958, 19.402], [4.614, 7.623, 22.802], [3.369, 0.619, 24.387], [6.03, 2.369, 23.277], [7.583, 4.269, 15.212], [10.264, 9.625, 14.779], [10.023, 0.516, 20.591], [9.867, 4.121, 22.791], [9.065, 10.06, 18.915], [9.866, 0.62, 22.795], [4.665, 2.373, 24.754], [4.213, 7.103, 16.463], [4.615, 0.623, 22.799], [0.783, 5.869, 23.277], [5.92, 2.674, 21.212], [6.85, 7.354, 14.751], [6.502, 0.856, 19.704], [9.864, 7.62, 22.792], [1.895, 7.621, 22.997], [5.818, 9.198, 21.062], [9.913, 2.372, 24.751], [7.473, 9.37, 24.801], [7.473, 5.865, 24.806], [8.847, 8.484, 17.684], [6.03, 9.369, 23.279], [8.019, 4.544, 20.014], [0.23, 5.978, 21.007], [2.222, 2.37, 24.813], [9.685, 7.843, 20.769], [0.577, 6.21, 15.464], [3.449, 2.285, 20.441], [2.224, 9.37, 24.812], [1.216, 0.031, 19.005], [3.368, 7.62, 24.389], [7.145, 0.619, 22.986], [4.615, 4.127, 22.802], [1.895, 0.62, 22.999], [0.032, 7.712, 18.86], [0.782, 2.369, 23.281], [5.59, 4.156, 19.199], [1.52, 5.944, 19.094], [5.137, 7.427, 19.039], [9.914, 9.366, 24.752], [8.619, 7.616, 24.378], [4.929, 8.842, 17.444], [7.472, 2.367, 24.8], [4.372, 0.486, 20.544], [4.077, 7.69, 20.739], [0.781, 9.369, 23.28], [9.892, 3.911, 20.585], [7.145, 4.119, 22.987], [5.668, 9.484, 15.68], [7.161, 2.669, 17.74], [2.762, 9.371, 16.881], [7.142, 7.617, 22.994], [3.368, 4.119, 24.388], [9.914, 5.867, 24.749], [8.618, 4.117, 24.376], [0.387, 4.349, 18.973], [0.507, 9.304, 21.176], [4.665, 5.87, 24.763], [8.473, 9.583, 21.191], [2.222, 5.87, 24.808], [4.257, 4.039, 20.704], [2.378, 5.303, 15.017], [8.069, 7.478, 19.563], [4.667, 9.372, 24.758], [6.028, 5.867, 23.285], [7.18, 9.69, 19.84], [4.368, 10.207, 18.717], [6.917, 9.095, 17.975], [4.917, 4.467, 15.955], [6.062, 1.779, 15.265], [1.556, 9.083, 18.098], [8.886, 1.748, 15.685], [8.726, 2.159, 20.198], [2.499, 7.923, 19.19], [9.189, 6.654, 16.276], [4.978, 5.444, 12.615], [6.818, 6.142, 17.38], [0.718, 1.082, 15.036], [0.024, 4.015, 15.426], [8.895, 2.641, 13.349], [3.284, 9.46, 21.126], [10.343, 2.533, 14.504], [0.104, 9.252, 16.813], [0.507, 7.873, 14.412], [7.003, 2.76, 19.73], [7.626, 6.315, 12.443], [3.592, 5.45, 16.389], [7.51, 6.031, 15.804], [7.946, 2.543, 11.792], [5.64, 5.964, 21.183], [1.453, 6.693, 17.084], [7.316, 2.627, 15.987], [3.025, 4.876, 18.006]]}, "structure_after_r2SCAN": {"cell_angstrom": [10.5, 10.5, 30.0], "elements": "Si Si O O Si O Si O Si Si O O O O O O Si O O Si O O Si O O O O O Si O O O O Si O O Si Si O O Si O Si Si O O Si Si O O O O O O Si O O O O O O O Si O O Si O Si Si O O Si O O O Hf Hf O Hf Hf O Hf Hf O O O O O O Hf O O O O O O O O O Hf Hf O O O Hf Hf O O O Hf O O O O Hf O Hf O O Hf Hf O Hf Hf Hf Hf O O O O O Hf O Hf O O O O O Hf O O O Hf Ti O O O O Mo O O O O O O O O O O Mo O O Ti O Mo Ti Ti O O Mo O", "tags": "1010111100011110001000011011000000011001111000111010100111000110000100011122122211121221221112212221211211121222212111221211212111222211212111221111111111111111111111111111", "positions_angstrom": [[0.875, 4.181, 11.916], [3.743, 7.962, 6.227], [8.662, 9.634, 15.473], [6.683, 7.696, 8.122], [8.84, 5.652, 11.488], [1.176, 7.738, 9.588], [5.812, 9.654, 12.283], [2.706, 5.612, 9.251], [7.82, 4.75, 7.28], [2.595, 2.684, 7.557], [5.491, 1.182, 6.394], [10.229, 10.312, 12.938], [6.276, 2.214, 12.081], [4.692, 0.232, 12.817], [5.974, 9.957, 10.66], [7.615, 5.301, 8.799], [2.109, 6.927, 8.537], [10.08, 1.79, 8.393], [6.066, 6.726, 10.5], [6.416, 6.373, 9.007], [4.412, 10.348, 8.356], [3.906, 3.559, 7.876], [4.159, 0.345, 6.819], [7.124, 9.872, 13.242], [5.457, 8.084, 12.53], [9.396, 4.462, 7.117], [3.914, 2.948, 12.704], [4.27, 1.38, 10.563], [6.806, 7.455, 6.511], [1.114, 6.364, 7.405], [6.284, 1.548, 8.89], [2.072, 2.208, 8.993], [2.573, 7.153, 5.375], [4.028, 4.717, 8.997], [5.128, 5.672, 8.344], [0.433, 3.413, 10.541], [10.049, 7.949, 9.652], [6.64, 1.864, 7.325], [7.368, 5.939, 6.255], [2.35, 4.87, 11.963], [9.959, 0.059, 11.375], [10.26, 5.334, 12.267], [7.181, 9.299, 14.786], [9.496, 8.738, 6.583], [3.752, 9.564, 5.927], [1.523, 3.654, 6.883], [4.74, 1.696, 12.093], [0.626, 2.046, 9.641], [4.436, 4.173, 10.454], [0.493, 5.216, 5.187], [8.254, 4.195, 11.068], [6.892, 3.44, 7.048], [0.839, 3.086, 13.122], [9.544, 8.254, 8.144], [1.056, 6.641, 5.813], [9.282, 6.666, 10.296], [9.67, 9.168, 10.625], [0.716, 0.774, 10.63], [3.296, 7.754, 7.792], [2.926, 1.389, 6.666], [8.011, 1.134, 6.927], [8.743, 1.117, 11.127], [3.918, 4.413, 11.977], [10.473, 7.84, 5.63], [5.292, 7.533, 5.895], [9.605, 1.288, 6.899], [10.063, 10.273, 6.517], [5.244, 0.507, 9.607], [0.107, 3.94, 6.179], [7.954, 8.522, 6.04], [10.096, 2.412, 5.791], [6.057, 6.635, 12.103], [0.78, 2.811, 21.229], [3.323, 6.292, 20.71], [2.172, 4.679, 23.067], [8.891, 1.178, 24.449], [6.93, 6.514, 19.489], [4.89, 8.184, 22.874], [3.644, 1.18, 24.458], [6.305, 2.93, 23.348], [7.676, 4.808, 15.295], [10.58, 9.831, 14.813], [10.268, 1.058, 20.684], [10.142, 4.682, 22.863], [9.391, 10.42, 19.044], [10.141, 1.181, 22.867], [4.94, 2.933, 24.825], [4.686, 7.267, 16.641], [4.89, 1.184, 22.871], [1.058, 6.43, 23.349], [6.252, 3.316, 21.278], [7.203, 7.663, 14.716], [6.756, 1.377, 19.906], [10.139, 8.181, 22.864], [2.171, 8.182, 23.068], [6.07, 9.706, 21.133], [10.189, 2.933, 24.823], [7.749, 9.931, 24.872], [7.748, 6.426, 24.878], [9.053, 8.845, 17.8], [6.305, 9.93, 23.351], [8.31, 5.062, 20.027], [0.52, 6.515, 21.095], [2.498, 2.93, 24.884], [10.0, 8.415, 20.844], [1.056, 6.495, 15.539], [3.796, 2.825, 20.498], [2.499, 9.931, 24.883], [1.573, 0.46, 18.919], [3.643, 8.18, 24.46], [7.42, 1.18, 23.057], [4.89, 4.688, 22.873], [2.17, 1.18, 23.07], [0.294, 8.096, 18.922], [1.058, 2.93, 23.352], [5.906, 4.745, 19.227], [1.804, 6.427, 19.257], [5.414, 7.914, 19.098], [10.19, 9.926, 24.823], [8.894, 8.177, 24.45], [5.229, 9.284, 17.518], [7.747, 2.928, 24.872], [4.642, 0.99, 20.583], [4.352, 8.23, 20.827], [1.057, 9.929, 23.352], [10.154, 4.434, 20.663], [7.421, 4.68, 23.058], [5.962, 9.756, 15.697], [7.044, 2.931, 17.843], [3.1, 9.657, 16.905], [7.417, 8.178, 23.065], [3.643, 4.68, 24.459], [10.189, 6.427, 24.82], [8.893, 4.677, 24.448], [0.645, 4.86, 19.057], [0.802, 9.882, 21.23], [4.94, 6.431, 24.835], [8.746, 10.161, 21.314], [2.497, 6.431, 24.879], [4.566, 4.595, 20.747], [2.86, 5.446, 15.287], [8.314, 8.043, 19.772], [4.942, 9.933, 24.829], [6.303, 6.428, 23.356], [7.461, 10.215, 19.95], [4.693, 10.688, 18.752], [7.2, 9.687, 18.081], [5.323, 4.533, 16.383], [6.177, 2.168, 15.159], [1.828, 9.471, 18.097], [8.852, 2.542, 15.901], [9.009, 2.684, 20.184], [2.75, 8.396, 19.294], [9.679, 7.013, 16.173], [4.982, 5.496, 12.602], [7.497, 7.008, 17.503], [0.618, 1.37, 15.173], [0.252, 4.421, 15.346], [8.838, 2.796, 13.455], [3.542, 9.991, 21.176], [10.279, 2.858, 14.672], [0.331, 9.561, 16.88], [1.051, 8.159, 14.515], [7.265, 3.294, 19.782], [7.645, 6.31, 12.421], [3.999, 5.653, 16.68], [7.969, 6.516, 15.863], [8.004, 2.583, 11.871], [5.966, 6.514, 21.245], [1.857, 6.99, 17.199], [7.111, 3.228, 16.107], [3.371, 5.226, 18.31]]}, "run_times": ["melt and quench of 2 cells with the learned potential PET-MAD, 64 runs (172 atoms): 2,129 to 6,232 s each on 4 vCPUs (AMD EPYC, Intel Xeon).", "r²SCAN relaxation, 128 runs (172 atoms): 163 to 1,168 s each on 16 vCPUs (AMD EPYC, Intel Xeon).", "HSE06 single point, 4 runs (172 atoms): 788 to 1,011 s each on 16 vCPUs (AMD EPYC)."]}